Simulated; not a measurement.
{"formula": "Ba3Rh2Zn", "space_group": "P2_1/c", "property": "electric field gradients and quadrupole couplings", "method": {"name": "r²SCAN", "program": "dft", "known_error": "In our tests on 74 crystals, 83 quadrupole couplings of various elements lay typically 10% from the measured ones, and within 25% four times in five, though small ones can be far off."}, "notes": ["The gradients are for atoms at rest. Vzz is the tensor's principal value of largest size. A coupling is the size of eQVzz/h, for the isotope's tabulated quadrupole moment Q (Stone, IAEA, INDC(NDS)-0833, 2021). A site's number counts its element's sites in the structure's order."], "structure": {"cell": {"a": 6.542, "b": 12.246, "c": 9.934, "beta": 109.23}, "sites": [["Ba", "4e", 0.1849, 0.2322, 0.3401], ["Ba", "4e", 0.2176, 0.5886, 0.9733], ["Ba", "4e", 0.2962, 0.5401, 0.5943], ["Rh", "4e", 0.2037, 0.519, 0.2671], ["Rh", "4e", 0.3721, 0.1433, 0.6566], ["Zn", "4e", 0.3929, 0.6958, 0.3197]], "relaxed_in": "r²SCAN", "starting_structure": "a calculated one from the Alexandria database"}, "values": {"sites": {"Ba1": {"Vzz_1e21_V_per_m2": 9.13, "asymmetry": 0.73, "isotope": "137Ba", "quadrupole_coupling_size_MHz": 52.1, "highest_NQR_line_MHz": 28.3}, "Ba2": {"Vzz_1e21_V_per_m2": 7.54, "asymmetry": 0.52, "isotope": "137Ba", "quadrupole_coupling_size_MHz": 43.0, "highest_NQR_line_MHz": 22.5}, "Ba3": {"Vzz_1e21_V_per_m2": -3.76, "asymmetry": 0.17, "isotope": "137Ba", "quadrupole_coupling_size_MHz": 21.4, "highest_NQR_line_MHz": 10.8}, "Rh1": {"Vzz_1e21_V_per_m2": 5.83, "asymmetry": 0.74}, "Rh2": {"Vzz_1e21_V_per_m2": -9.75, "asymmetry": 0.19}, "Zn": {"Vzz_1e21_V_per_m2": -10.4, "asymmetry": 0.09, "Vzz_axis": "towards a neighbouring Rh", "isotope": "67Zn", "quadrupole_coupling_size_MHz": 30.6, "highest_NQR_line_MHz": 9.17}}}, "ground_state": {"method": "r²SCAN", "program": "dft", "energy_above_hull_meV_per_atom": 14, "magnetic_order": "none"}, "notes_on_the_results": {"notes": ["Among the atoms of Zn, Vzz lies along 2 different directions.", "At Ba1, Ba2, Ba3, Rh1 and Rh2, a coarser mesh of k-points may change the gradient by up to a quarter, or by 0.04 × 10²¹ V/m² where it is small."]}, "run_times": {"this_property": ["r²SCAN single point with electric field gradients, 2 runs (24 atoms): 31 s (120 k-points) and 58 s (280 k-points) on 16 vCPUs (AMD EPYC)."]}}